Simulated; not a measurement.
{"formula": "MgZn2Te3", "space_group": "Cc", "property": "point defect", "of": {"defect": "Zn vacancy", "site": ["Zn", "4a", 0.0005, 0.2537, 0.4993]}, "method": {"name": "r²SCAN+rVV10 supercell at one k-point, searched from several starting structures in PBEsol, corrected for its size, and set against HSE06's band edges", "program": "VASP 6.6.1, with our DFT code for the band edges and the permittivity, and pydefect 0.10.1 for the correction", "known_error": "This sort of defect wasn't checked systematically, but donors' levels deeper than 0.1 eV were 0.4 eV from measured ones on average, and anion vacancies' 0.6 eV, and localised holes were up to 0.8 eV too deep; formation energies were 0.5 eV off for Schottky and Frenkel pairs, nearly all in halides, and a like calculation of neutral oxygen vacancies was 0.8 eV off."}, "notes": ["Charges from +4 to −2 were calculated, in a supercell of 48 atoms whose images lie 11.6 Å apart. There, at one mean-value k-point, away from Γ, VASP relaxed 40 defect structures with PBEsol, and then, with r²SCAN+rVV10, the best at each charge that the defect held. A relaxation stops, often at its first step in the second functional, once it is predicted to gain under 4 meV more in the first or 8 meV in the second, and that gain is counted. One that runs out of steps may have up to 50 meV left. The size correction (after Kumagai and Oba) uses a static permittivity of 9.2 to 9.3 by axis. Of two sites it is on the one that is lowest at a charge of −2, by 0.03 eV in PBEsol. Its other charges were started only there, and on another site its levels may differ.", "At a charge of 0 or above, the vacancy's holes can bond the anions around it in many ways. So further starting structures brought those anions together, or moved one towards the empty site. The most promising new structures, if any, were also relaxed in r²SCAN+rVV10, and count where it finds them clearly lower. A still lower one isn't ruled out.", "The remaining notes are on the crystal's structure and ground state.", "The gap in r²SCAN+rVV10 is typically 20 to 30% too narrow, by our tests.", "With spin–orbit coupling a gap in r²SCAN+rVV10 is usually too narrow, so it needn't be nearer the real one than the gap without."], "caution": "Some of these results are doubtful; see the notes after them.", "structure": {"cell": {"a": 7.594, "b": 13.187, "c": 7.57, "beta": 109.24}, "sites": [["Mg", "4a", 0, 0.0854, 0], ["Zn", "4a", 0.0005, 0.2537, 0.4993], ["Zn", "4a", 0.0011, 0.417, -0.0005], ["Te", "4a", 0.3681, 0.4094, 0.1139], ["Te", "4a", 0.3702, 0.2424, 0.6284], ["Te", "4a", 0.3875, 0.082, 0.1295]], "relaxed_in": "r²SCAN+rVV10", "starting_structure": "a calculated one from the Alexandria database"}, "values": {"host_band_gap_eV": 2.59, "stable_charges": [0, -1, -2], "further_charges_may_be_stable": true, "transition_levels": [{"charges": "0/-1", "above_valence_band_eV": null, "below_conduction_band_eV": null}, {"charges": "-1/-2", "above_valence_band_eV": 0.98, "below_conduction_band_eV": 1.61}], "formation_energy_with_fermi_level_at_valence_band_top_eV": {"+2": 2.05, "0": null, "-1": 2.29, "-2": 3.26}, "formation_energy_with_fermi_level_in_mid_gap_eV": 0.68, "growth_for_these_energies": {"favours_the_defect": "most", "chemical_potentials_from_elements_at_0_K_eV": {"Zn": -0.98}, "in_equilibrium_with": ["the phases into which the crystal would decompose, in its place", "solid MgTe from the Materials Project", "solid ZnTe from the Materials Project", "solid MgTe₂ from the Materials Project"]}, "opposite_growth": {"chemical_potentials_from_elements_at_0_K_eV": {"Zn": 0.0}, "in_equilibrium_with": ["the phases into which the crystal would decompose, in its place", "elemental Zn"], "adds_to_formation_energy_eV": 0.98}, "unpaired_electrons": {"-1": 1, "-2": 0}}, "ground_state": {"method": "r²SCAN+rVV10", "program": "our DFT code", "energy_above_hull_meV_per_atom": 15, "magnetic_order": "none"}, "notes_on_the_results": {"notes": ["Aligned by the mean electrostatic potential, HSE06's valence-band top lies 0.27 eV below r²SCAN+rVV10's, and its conduction-band bottom 0.15 eV above r²SCAN+rVV10's, whose gap is 2.17 eV with the supercell's settings. These values leave out spin–orbit coupling, which narrows the ground state's gap by 0.25 eV. Unless it is said below, a deep level stays put while those edges move, so its depth changes by that edge's shift.", "The level (0/−1) isn't given: a further hole may well be held like the one before it, but this method can't show how deeply. At the level (−1/−2) the hole is localised on a single Te (one with 1 Mg and 2 Zn neighbours), though it is at the point of spreading. Its energy is taken from the orbital that it empties, in the distorted cell with that orbital filled, since r²SCAN would spread it out, and moves with the valence-band top from r²SCAN to HSE06. In our tests holes that spread this far over their neighbours came out 0.2 to 0.3 eV too deep in a cell of the usual size.", "At a charge of −2, its 4 nearest Te (at first 2.65 Å away) move about 0.15 Å inwards. At a charge of +2, one Te atom nearby moves 3.2 Å, into the empty site, and then has 3 Te at 2.88 to 2.98 Å. At a charge of −1 the defect has the localised hole. 47% of its orbital is on one Te, with 12% in all on two more Te nearby. The first Te's 2 bonds to Zn, of 2.59 Å, lengthen by 0.07 Å, and its bond to Mg, of 2.72 Å, lengthens by 0.06 Å. The Te moves 0.22 Å relative to those neighbours.", "These energies put the crystal 15 meV per atom above its competing phases of other formulas, which is within the functional's error, so it is taken as level with them, which narrows the chemical potentials' range or fixes them.", "The following capture's numbers are only for information, and aren't settled, since the carrier is loosely trapped, and in GaN such a one's emission came out 0.8 eV too low. At a charge of −1 the defect can capture an electron from the conduction-band bottom, which frees 1.61 eV. The atoms then move, by 3.7 amu^½ Å in mass-weighted distance, and give 0.23 eV to phonons, so the emission peaks at 1.38 eV. Of that relaxation, 0.06 eV is the correction for the cell's size, mostly for the ions' polarisation beyond it. The motion and its forces are only those within the cell. By the forces that set off that motion, the phonons' mean energy is 18 meV, and so the Huang–Rhys factor is 13. That makes the band 0.15 eV wide at half its height in the cold, and 0.26 eV at 300 K. The two states' parabolas cross 2.0 eV up, which is the classical barrier to capture without light. Any error in HSE06's gap passes into these energies.", "These further numbers aren't settled. A state at a charge of 0 isn't counted, since this method can't put a further, loosely held hole on the same footing as the trapped first one. If it is counted, then by r²SCAN+rVV10's own states, at +4, +3, +2, +1, 0, −1 and −2, without the trapped one, (+2/0) lies 0.03 eV above the valence-band top, and (0/−1) lies 0.55 eV above the valence-band top. A carrier in a wide orbital is counted from its band edge there, and moves with it from r²SCAN to HSE06. The energy of so spread a hole depends on the cell. At its one k-point, the perfect crystal's highest filled level lies 0.08 eV below the valence-band top.", "Whether a charge more positive than 0 is stable isn't known, since that turns on an energy that this method can't give.", "These numbers aren't settled, and are only for information. With the Fermi level at the valence-band top, the formation energy came out at 2.21 eV or less at a charge of 0. A bound isn't a run's energy, but that of the next charge with a weakly bound carrier added.", "With the Fermi level less than 0.95 eV below the conduction-band bottom its energy is below zero, so it would form until it had pushed the Fermi level back.", "At a charge of +2 it has in effect become Te on Zn's site beside a vacancy of Te. No barrier to that change was calculated, so a plain vacancy may persist, with other levels. Only the nearest neighbours are listed, so longer bonds may be left out. HSE06 often makes so wide a gap too narrow, by a few tenths of an eV or, in the widest, by over 2 eV, so levels may lie further from one edge or both than is given, and one just inside the true gap may be missed. The edges' error also passes into the formation energies of charged states, and of those with a shallow or localised carrier."]}, "run_times": {"this_property": ["Our DFT code, r²SCAN single point, 2 runs (12 atoms): 14 s (3×3×3 k-mesh) and 23 s (5×5×5 k-mesh) on 4 vCPUs.", "Our DFT code, r²SCAN single point with band energies, 3 runs (12 atoms): from 13 s (3×3×3 k-mesh, bands at 5 k-points) to 76 s (4×4×4 k-mesh, bands at 4 k-points) on 4 vCPUs, summing to 1.9 min.", "Our DFT code, HSE06 single point with band energies (12 atoms, 3×3×3 k-mesh, bands at 3 k-points): 2.2 min on 16 vCPUs (AMD EPYC).", "Our DFT code, r²SCAN DFPT Γ-point phonons, permittivity and Born charges with their ground state (12 atoms, 36 k-points, 6×6×6 k-mesh for the density and further k-points of its own for the field's response): 9 s on one H100 GPU.", "pydefect, finite-size charge corrections, 42 runs: 2 to 4 s each on 4 vCPUs, summing to 1.7 min.", "Its runs, timed or not, include those on the perfect crystal, and any on an element, but not those behind its hull of competing phases."]}}